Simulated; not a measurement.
{"formula": "Cs3Sc3NpS8", "space_group": "R-3m", "property": "Bader charges", "method": {"name": "r²SCAN+rVV10, with Bader's analysis of the density", "program": "our DFT code", "known_error": "In our tests on over 100 crystals, our DFT code's and VASP's mean charges of an element differed by 0.01 e in the median, and by about 0.3 e at most, in perchlorates, where our DFT code's match a calculation with all the electrons."}, "notes": ["Sites are numbered by element in the order of the structure's list, and are given only where an element's atoms differ by 0.05 e or more.", "A Bader charge is not an oxidation state: in a salt it's usually smaller, and in an alloy it also counts how the atoms share the space.", "Our own script averages the atoms' charges, and gives any maximum of the density on a bond between two like atoms of a non-metal or metalloid to those atoms.", "The values leave out spin–orbit coupling.", "The remaining notes are on the crystal's structure and ground state.", "A partly filled 5f shell has several states in r²SCAN, and a calculation can end in one that is up to 0.1 eV per atom above the lowest, with another gap and another ranking of the magnetic orders.", "The ground state's moments on neptunium are the spins alone, without the orbital moments that spin–orbit coupling brings. The real moments on neptunium, and their order, may be quite different, or they may vanish.", "r²SCAN puts the filled 5f levels of neptunium too high and the empty ones too low, so the real gap may be much wider than r²SCAN's.", "r²SCAN+rVV10 can choose the wrong magnetic order, or give one to a crystal that really has none."], "values": {"mean_charges_e": {"Cs": 0.8, "Sc": 1.89, "Np": 2.03, "S": -1.26}, "charges_of_unlike_sites_e": {"S1": -1.33, "S2": -1.24}, "mean_basin_volumes_Å3": {"Cs": 34.8, "Sc": 10.3, "Np": 18.8, "S": 30.9}}, "structure": {"cell": {"a": 7.679, "c": 24.265}, "sites": [["Cs", "9d", 0.5, 0, 0.5], ["Sc", "9e", 0.5, 0, 0], ["Np", "3a", 0, 0, 0], ["S", "6c", 0, 0, 0.2762], ["S", "18h", 0.162, 0.838, 0.6075]], "relaxed_in": "r²SCAN+rVV10", "starting_structure": "a calculated one from the Alexandria database"}, "ground_state": {"method": "r²SCAN+rVV10", "program": "our DFT code", "energy_above_hull_meV_per_atom": 5, "magnetic_order": "antiferromagnetic"}, "notes_on_the_results": {"notes": ["The basins leave out 3% of the cell, where the density is under 0.001 electrons per bohr³."]}, "run_times": {"this_property": ["Our DFT code, r²SCAN+rVV10 single point with Bader charges (30 atoms, 64 k-points, spin-polarised): 3.5 min on 16 vCPUs (Intel Xeon)."]}}